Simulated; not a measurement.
{"formula": "BiSbO4", "space_group": "C2/c", "property": "the electronic and static permittivities, Born charges and optical vibrations at Γ", "method": {"name": "the dielectric response, starting from the crystal as relaxed in PBE", "program": "our DFT code", "run_in": "PBE", "as_run": ["Our DFT code calculated the response to a field and the vibrations at Γ by perturbation theory in PBE, for the relaxed crystal."], "by_quantity": ["birefringence: PBE, of the electrons alone, at long wavelengths; in size", "refractive index: PBE, of the electrons alone, at long wavelengths"], "in_general": "Perturbation theory gives the electronic permittivity and, except in most magnets, the Born charges. Where it can't take the ground state's functional, another stands in. Harmonic vibrations give the ions' part. Against measurements, r²SCAN's electronic permittivity was typically 5% off (HSE06's 2%), at worst 31% high or 66% low, and the top frequency 3%. Across 120 crystals, r²SCAN's static permittivity was typically 4% off below 20, and 21% above. Our DFT code gives the electrons' response and force constants. A repeat uses VASP. Our own scripts take slopes where runs give only forces or Berry phases, impose symmetry and sum rules, find the modes, and apply Gonze and Lee's formulas."}, "notes": ["Our DFT code calculated the response to a field and the vibrations at Γ by perturbation theory in PBE, for the relaxed crystal."], "values": {"electronic_permittivity": 5.54, "static_permittivity": 20.8, "refractive_index": 2.353, "birefringence": 0.159, "lowest_optical_vibration_at_Γ_in_cm⁻¹": 56, "highest_vibration_at_Γ_without_the_longitudinal_shift_in_cm⁻¹": 712, "highest_vibration_at_Γ_with_the_longitudinal_shift_in_cm⁻¹": 712}, "structure": {"cell": {"a": 12.167, "b": 4.974, "c": 5.653, "beta": 103.47}, "sites": [["Bi", "4e", 0, 0.2353, 0.25], ["Sb", "4c", 0.25, 0.25, 0], ["O", "8f", 0.0965, 0.0903, 0.9608], ["O", "8f", 0.1859, 0.4806, 0.7021]], "relaxed_in": "PBE", "starting_structure": "a measured one from the Crystallography Open Database"}, "notes_on_the_results": {"notes": ["Electronic permittivity ε∞, with the ions held: 5.24 along b, and from 5.38 to 5.99 in the plane of a and c, with a mean of 5.54. Well below the gap and above the vibrations, the mean gives a refractive index of 2.353, and the birefringence is 0.159.", "Born charges in e, as means over directions: Bi +4.42 (principal values +3.96, +4.13 and +5.17), Sb +5.31 (principal values +4.52, +5.60 and +5.81), O1 −2.49 (principal values −3.51, −2.74 and −1.22), O2 −2.38 (principal values −3.26, −2.31 and −1.56).", "Static permittivity, with the ions free and the cell held: 16.1 along b, and from 20.2 to 26.1 in the plane of a and c, with a mean of 20.8. Of the 15.2 that the ions add to the mean, 3.58 comes from the vibration at 151 cm⁻¹ (kinetic energy 43% O, 35% Bi and 22% Sb), 2.50 from that at 238 cm⁻¹ (77% O and 23% Sb) and 1.88 from that at 188 cm⁻¹ (67% O and 25% Sb). The lowest vibration that adds 0.1 or more is at 75 cm⁻¹ (44% Bi, 40% Sb and 16% O), and adds 1.71. The polar vibrations' mean frequency, weighted by what each adds and taken over inverse squares, is 156 cm⁻¹.", "Optical vibrations at Γ, without the longitudinal shift, run from 56 to 712 cm⁻¹, and number 33. The lowest one's kinetic energy is 99% Bi, and the highest one's 100% O. With the field that a long polar wave brings, the polar vibrations reach 687 cm⁻¹ at most, so the highest frequency is still the 712 of one that isn't polar."]}, "run_times": {"this_calculation": ["Our DFT code, PBE DFPT Γ-point phonons, permittivity and Born charges with their ground state (12 atoms, 100 k-points, 120-point k-mesh for the field's response in a reduced basis): 2.7 min on 16 vCPUs (Intel Xeon)."]}}